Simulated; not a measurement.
{"formula": "La2Zn3Al6", "space_group": "P-62m", "property": "optical response and colour of a metal", "method": {"name": "r²SCAN", "program": "dft", "known_error": "In our tests on 21 metals, its reflectance near 633 nm missed the measured one by 4 percentage points in the median, but by 19 to 28 in copper, TiN and AuAl₂, and in an earlier test by 38 in VN."}, "notes": ["The spectrum is that of independent particles, without local fields or spin–orbit coupling. The free electrons' damping isn't calculated, but taken as 0.1 eV. The transitions between bands are smeared by 0.1 eV, and their lifetimes, which would smooth peaks and dips, are left out.", "A reflectance is a flat surface's at normal incidence, and the colour is that of its mirror reflection in daylight. They and ε are means over polarisations. The film is free-standing and has that mean ε, and the sunlight is AM1.5G. The sphere is far smaller than the wavelength, and a value for a range is a mean over photon energy.", "r²SCAN misplaces the f levels of La, so the transitions from or to them are unreliable.", "The lowest plasmon is taken as the first energy at which ε₁ rises through zero with an ε₂ under 2, or under 5 if that zero is sharp. The strongest peak of energy loss can lie far higher. Over 8 eV ε₁ often grazes zero, so the plasmon can be many eV wide, and another zero could have counted. Its energy hasn't been tested against measurement."], "structure": {"cell": {"a": 7.781, "c": 4.235}, "sites": [["La", "2c", "1/3", "2/3", 0], ["Zn", "3g", 0.3686, 0, 0.5], ["Al", "3f", 0.1935, 0, 0], ["Al", "3g", 0.6975, 0, 0.5]], "relaxed_in": "r²SCAN", "starting_structure": "a calculated one from the Alexandria database"}, "values": {"unscreened_plasma_energy_of_free_electrons_eV": 3.42, "least_unscreened_plasma_energy_over_polarisations_eV": 2.89, "polarisation_of_plasmon_and_onset": "along c", "lowest_plasmon_eV": 13.47, "interband_onset_eV": null, "reflectance_percent": {"450 nm": 63, "550 nm": 61, "633 nm": 63, "650 nm": 61}, "permittivity_at_633_nm": {"ε1": 8.0, "ε2": 42}, "interband_ε2": {"0.5 eV": 21, "0.75 eV": 20, "1 eV": 20, "1.25 eV": 28, "1.5 eV": 35, "2 eV": 42, "3 eV": 19, "5 eV": 6.6}, "colour_CIELAB": {"L*": 83, "a*": 2, "b*": -1, "C*": 2}, "sunlight_absorbed_by_an_opaque_piece_percent": 41, "daylight_through_a_10_nm_film_percent": 12, "width_of_hyperbolic_range_eV": 0.0, "absorption_of_a_small_sphere_in_water_um2_per_um3": {"400 to 700 nm": 9.4, "700 to 1350 nm": 2.8}, "mean_interband_ε2_from_800_to_2500_nm": 24}, "ground_state": {"method": "r²SCAN", "program": "dft", "energy_above_hull_meV_per_atom": 28, "magnetic_order": "none"}, "notes_on_the_results": {"notes": ["The free electrons' plasma energy is 3.42 eV (2.9 across c and 4.3 along c). The plasmon is given for light polarised along c, where the crystal conducts best. That polarisation's ε₁ first rises through zero at 0.76 eV, but with an ε₂ of 24 that is too damped to count as a plasmon. The lowest zero that is sharp, or has little loss, is the plasmon at 13.47 eV.", "Up to 8 eV, the mean ε₂ of the transitions between bands has a local peak of 42 at 2.0 eV. For light polarised along c, the ε₂ of the transitions between bands is already over 1 at 0.3 eV, the lowest energy that is looked at, so no onset is given. A clear window, in which it stays under 1 just above the plasmon, is looked for only where the plasmon lies under 5 eV.", "At 633 nm, depending on the polarisation, it reflects 63% across c and 61% along c, a contrast of 2 points.", "The absorption of a small sphere of it in water has no strong, clear peak between 0.5 and 5 eV, but rises to 64 μm² per μm³ by 5 eV. The sphere's plasmon needs ε₁ near −3.5 and a small ε₂.", "From 0.53 eV to 0.76 eV, ε₁ is negative for one polarisation and positive for another, and that is the widest of several such stretches. But to count as hyperbolic it has to be larger in size than ε₂ in both, and no such range is 0.05 eV wide. Within that stretch it comes nearest at 0.61 eV, where ε is 9.8 + 20i across c and −15 + 30i along c."]}, "run_times": {"this_property": ["r²SCAN single point with independent-particle optics (11 atoms, 360 k-points, 127 bands, k·p interpolation between the k-points): 90 s on 4 vCPUs (AMD EPYC)."]}}